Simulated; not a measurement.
{"property": "binding energies and charge levels of a defect pair", "host": "α-Al₂O₃", "formula": "Al2O3", "space_group": "R-3c", "defect": "La on a site of Al next to Ti on a site of Al", "symbol": "La_Al–Ti_Al", "method": "The defects' values and the gaps are calculated by DFT, and not measured. The main ones are the hybrid HSE06's, with PBE0's and r²SCAN's beside them where those were obtained. The program is the DFT code, a plane-wave PAW code, at 420 eV, with one mean-value k-point in each supercell. In every functional the cell is held at r²SCAN's lattice, and the host's sites and the distances between them are r²SCAN's. At each charge r²SCAN relaxed many starts in the small cell (sites, bonds made or broken, spins and random moves), and the best of those in the main cell. HSE06 then relaxed the best few at the charges that might be stable, with further starts where a carrier might settle on one atom. PBE0, whose gap is wider, relaxed HSE06's lowest states again. Charged cells have Kumagai and Oba's correction (Phys. Rev. B 89, 195205), by our own code, with the static permittivity. Band edges are the perfect crystal's in the same functional, a hybrid's from a coarse mesh plus r²SCAN's change to a fine one, and they aren't shifted to the measured gap. As a check of the size, r²SCAN's lowest structures were relaxed again in the large cell. There is no spin–orbit coupling, dispersion term or vibrational energy. Each run's spin is collinear and fixed. Open shells with no net spin were tried only on dangling bonds in a covalent crystal, or where some moments had turned over by themselves. Holes on separate anions were mostly tried only with parallel spins, so their net spin is undecided.", "known_error": "Against 60 measured levels of pairs, most of them in Si and none a deep one in an oxide, this method's HSE06 missed by 0.09 eV on average and by at most 0.42, so close levels or spins may be in the wrong order, and 14 of the 60 came out metastable or at or beyond a band's edge. Against 18 measured binding energies HSE06 missed by 0.21 eV on average and by at most 0.74, nearly always binding too strongly. Other functionals' values weren't checked against measurements. Levels in wide-gap oxides and nitrides are probably less sure, since they move with the share of exact exchange. The large cell moved about 95% of r²SCAN's levels and bindings by 0.09 eV or less, though it tends to move a layered host's further. Searching 61 defects again, with three times the random moves, found a lower state in HSE06 for 5 of them, by 0.2 to 0.5 eV, and at 7 of 183 stable charges.", "definitions": "The two parts are nearest neighbours of their kinds of site, and an interstitial lies beside its partner or on an atom beside it. A binding energy is the separate parts' energy less the pair's, so it's positive where they attract. At a fixed charge the parts share it in the cheapest way that their counted states allow, which may leave a hole (h⁺) or an electron (e⁻) to the crystal. At a given Fermi level each has its own stable charge, and electrons come and go at that level. A neutral defect is the lowest of its neutral state and its charged ones with their carriers given to the crystal, at the band's edge or self-trapped. Each charge has the lowest sites, shape and spin that were found for it, so a level may join states on unlike sites. Levels are thermodynamic. Stable charges, structures and unlabelled values are HSE06's. A level at or just beyond an edge is of a localised state, and may lie inside the real gap, above all where HSE06's is too narrow. Another functional's values are for the same charges, from its own valence band, and may lie outside its own gap. They're left out where no such state was obtained in it, or its lowest isn't counted. A state isn't counted if a carrier has over 30% of its weight spread on the far half of the atoms, so shallow, hydrogen-like levels are missing, and such a donor or acceptor shows as charged across the gap. Nor is one in which the host breaks down at an extreme charge, by joining its anions with more holes than the parts bring or by further atoms leaving their sites, though most that have a milder charge's shape do count, as do most pairs with v_O at +2. Such states weren't searched in full. A state's energy is its cell's less the perfect cell's, with its electrons exchanged at the valence band's top and no reservoir for its atoms. Its nearest atoms are in Å from its middle. An atom's moment is the spin in its share of the cell, which can be a neighbour's dangling bond's. A small v is a vacancy.", "notes_with_values_in_HSE06_unless_they_name_another_method": ["Some of these results are doubtful; see the notes after them."], "band_gap_eV": {"HSE06": 8.11, "PBE0": 8.86, "r2SCAN": 7.14}, "binding_energies": {"at_fixed_charge": [{"reaction": "La_Al(+2) + Ti_Al(+1) → La_Al–Ti_Al(+3)", "binding_eV": {"HSE06": -0.28, "PBE0": -0.28, "r2SCAN": -0.4, "r2SCAN_in_the_large_cell": -0.33}}, {"reaction": "La_Al(+1) + Ti_Al(+1) → La_Al–Ti_Al(+2)", "binding_eV": {"HSE06": 0.01, "PBE0": 0.01, "r2SCAN": -0.04, "r2SCAN_in_the_large_cell": -0.01}}, {"reaction": "La_Al(0) + Ti_Al(+1) → La_Al–Ti_Al(+1)", "binding_eV": {"HSE06": 0.33, "PBE0": 0.33, "r2SCAN": 0.34, "r2SCAN_in_the_large_cell": 0.37}}, {"reaction": "La_Al(0) + Ti_Al(0) → La_Al–Ti_Al(0)", "binding_eV": {"HSE06": 0.14, "PBE0": 0.15, "r2SCAN": 0.15, "r2SCAN_in_the_large_cell": 0.18}}, {"reaction": "La_Al(0) + Ti_Al(-1) → La_Al–Ti_Al(-1)", "binding_eV": {"HSE06": 0.24, "PBE0": 0.24, "r2SCAN": 0.34, "r2SCAN_in_the_large_cell": 0.36}}, {"reaction": "La_Al(0) + Ti_Al(-1) + e⁻ → La_Al–Ti_Al(-2)", "binding_eV": {"HSE06": 0.33}}], "by_fermi_level_in_HSE06": [{"fermi_level": "the valence band's top", "reaction": "La_Al(+2) + Ti_Al(+1) → La_Al–Ti_Al(+3)", "binding_eV": {"HSE06": -0.28}}, {"fermi_level": "mid-gap", "reaction": "La_Al(0) + Ti_Al(+1) → La_Al–Ti_Al(+1)", "binding_eV": {"HSE06": 0.33}}, {"fermi_level": "the conduction band's bottom", "reaction": "La_Al(0) + Ti_Al(-1) + e⁻ → La_Al–Ti_Al(-2)", "binding_eV": {"HSE06": 0.33}}], "between_neutral_defects_in_HSE06": {"binding_eV": {"HSE06": 0.14}, "with_their_carriers_in_the_crystal": []}, "further_apart_in_r2SCAN": {"charge": 1, "about": "Some pairings beyond nearest neighbours, on the nearest pair's kinds of site, each relaxed once at its spin, with no search. A negative energy means that it's bound more strongly.", "pairings": [{"sites_apart_Å": 3.85, "energy_above_the_nearest_pair_eV": {"r2SCAN": 0.5}}]}}, "stable_charges_in_HSE06": [3, 2, 1, 0, -1, -2], "charge_transition_levels": [{"transition": "(+3/+2)", "above_valence_band_eV": {"HSE06": 0.07, "PBE0": 0.45, "r2SCAN": -0.5, "r2SCAN_in_the_large_cell": -0.46}, "below_conduction_band_in_HSE06_eV": 8.03}, {"transition": "(+2/+1)", "above_valence_band_eV": {"HSE06": 0.46, "PBE0": 0.83, "r2SCAN": -0.09, "r2SCAN_in_the_large_cell": -0.1}, "below_conduction_band_in_HSE06_eV": 7.65}, {"transition": "(+1/0)", "above_valence_band_eV": {"HSE06": 4.25, "PBE0": 4.63, "r2SCAN": 3.8, "r2SCAN_in_the_large_cell": 3.79}, "below_conduction_band_in_HSE06_eV": 3.85}, {"transition": "(0/-1)", "above_valence_band_eV": {"HSE06": 6.15, "PBE0": 6.54, "r2SCAN": 5.34, "r2SCAN_in_the_large_cell": 5.34}, "below_conduction_band_in_HSE06_eV": 1.96}, {"transition": "(-1/-2)", "above_valence_band_eV": {"HSE06": 8.02, "PBE0": 8.42, "r2SCAN": 7.08, "r2SCAN_in_the_large_cell": 7.07}, "below_conduction_band_in_HSE06_eV": 0.09}], "parts_alone": {"La_Al": {"stable_charges_in_HSE06": [2, 1, 0], "charge_transition_levels": [{"transition": "(+2/+1)", "above_valence_band_eV": {"HSE06": 0.36, "PBE0": 0.74, "r2SCAN": -0.15, "r2SCAN_in_the_large_cell": -0.14}, "below_conduction_band_in_HSE06_eV": 7.74}, {"transition": "(+1/0)", "above_valence_band_eV": {"HSE06": 0.78, "PBE0": 1.16, "r2SCAN": 0.3, "r2SCAN_in_the_large_cell": 0.28}, "below_conduction_band_in_HSE06_eV": 7.33}]}, "Ti_Al": {"stable_charges_in_HSE06": [1, 0, -1], "charge_transition_levels": [{"transition": "(+1/0)", "above_valence_band_eV": {"HSE06": 4.07, "PBE0": 4.45, "r2SCAN": 3.61, "r2SCAN_in_the_large_cell": 3.61}, "below_conduction_band_in_HSE06_eV": 4.04}, {"transition": "(0/-1)", "above_valence_band_eV": {"HSE06": 6.25, "PBE0": 6.63, "r2SCAN": 5.53, "r2SCAN_in_the_large_cell": 5.52}, "below_conduction_band_in_HSE06_eV": 1.86}]}}, "states": [{"method": "HSE06", "charge": 4, "stable_for_fermi_levels_eV": null, "net_spin_μB": 3, "structure": "One La lies 0.58 Å from a 6-fold site of Al, with 9 O at 2.22 to 2.80 Å. One Ti lies on a 6-fold site of Al, with 6 O at 1.88 to 2.01 Å. Those two atoms are 3.22 Å apart. Its largest moments, in μB, are 0.61 on O, 0.61 on O, 0.61 on O, 0.28 on O, 0.28 on O and 0.28 on O.", "energy_eV": {"HSE06": -7678.319}, "of_which_Kumagai_Oba_correction_eV": 3.494}, {"method": "HSE06", "charge": 3, "stable_for_fermi_levels_eV": [0.0, 0.07], "net_spin_μB": 0, "structure": "One La lies 0.60 Å from a 6-fold site of Al, with 10 O at 2.13 to 3.01 Å. One Ti lies on a 6-fold site of Al, with 6 O at 1.88 to 2.01 Å. Those two atoms are 3.21 Å apart. Its largest moments, in μB, are 0.59 on O, -0.55 on O, -0.34 on O and 0.29 on O. With opposed moments it may be a broken-symmetry stand-in, in which case the true spin state and the gaps to other spins may differ.", "energy_eV": {"HSE06": -7678.573}, "of_which_Kumagai_Oba_correction_eV": 2.197, "nearest_atoms": ["La -0.04 0.01 1.61", "Ti 0.04 -0.01 -1.61", "O 1.70 0.10 -2.48", "O -0.72 -1.50 -2.49", "O -0.90 1.39 -2.49", "O 0.80 -1.33 -0.33", "O 0.78 1.35 -0.34", "O -1.53 -0.02 -0.35", "O 2.07 -0.10 1.87", "O -0.90 2.03 1.92", "O -1.26 -1.82 1.91", "O -3.15 -2.72 1.72", "O -0.74 4.14 1.71"], "next_state_found": {"method": "HSE06", "higher_by_eV": {"HSE06": 0.01}, "net_spin_μB": 2, "structure": "One La lies 0.59 Å from a 6-fold site of Al, with 10 O at 2.13 to 3.01 Å. One Ti lies on a 6-fold site of Al, with 6 O at 1.88 to 2.01 Å. Those two atoms are 3.21 Å apart. Its largest moments, in μB, are 0.59 on O, 0.55 on O, 0.34 on O and 0.30 on O."}}, {"method": "HSE06", "charge": 2, "stable_for_fermi_levels_eV": [0.07, 0.46], "net_spin_μB": 1, "structure": "One La lies 0.61 Å from a 6-fold site of Al, with 11 O at 2.13 to 3.05 Å. One Ti lies on a 6-fold site of Al, with 6 O at 1.89 to 1.99 Å. Those two atoms are 3.20 Å apart. Its largest moments, in μB, are 0.53 on O and 0.36 on O.", "energy_eV": {"HSE06": -7678.498}, "of_which_Kumagai_Oba_correction_eV": 1.175, "nearest_atoms": ["La 0.04 -0.01 1.60", "Ti -0.04 0.01 -1.60", "O -0.96 1.40 -2.51", "O -0.78 -1.50 -2.50", "O 1.63 0.11 -2.51", "O -1.57 -0.02 -0.36", "O 0.73 1.35 -0.37", "O 0.77 -1.34 -0.38", "O -1.16 -1.74 1.86", "O -0.99 1.84 1.85", "O 2.23 -0.21 1.89", "O 3.93 -1.40 1.71"], "next_state_found": {"method": "HSE06", "higher_by_eV": {"HSE06": 0.08}, "net_spin_μB": 1, "structure": "One La lies 0.57 Å from a 6-fold site of Al, with 10 O at 2.14 to 3.03 Å. One Ti lies on a 6-fold site of Al, with 6 O at 1.83 to 2.05 Å. Those two atoms are 3.89 Å apart. Its largest moments, in μB, are 0.53 on O and 0.36 on O."}}, {"method": "HSE06", "charge": 1, "stable_for_fermi_levels_eV": [0.46, 4.25], "net_spin_μB": 0, "structure": "One La lies 0.62 Å from a 6-fold site of Al, with 9 O at 2.13 to 2.78 Å. One Ti lies on a 6-fold site of Al, with 6 O at 1.92 to 1.97 Å. Those two atoms are 3.20 Å apart.", "energy_eV": {"HSE06": -7678.043}, "of_which_Kumagai_Oba_correction_eV": 0.439, "nearest_atoms": ["La 0.00 0.00 -1.60", "Ti 0.00 0.00 1.60", "O 1.67 -0.11 2.53", "O -0.93 -1.39 2.53", "O -0.74 1.50 2.53", "O 0.75 -1.36 0.40", "O 0.80 1.33 0.40", "O -1.56 0.03 0.40", "O -1.14 1.79 -1.83", "O 2.12 0.10 -1.83", "O -0.98 -1.88 -1.83"], "next_state_found": {"method": "HSE06", "higher_by_eV": {"HSE06": 0.11}, "net_spin_μB": 0, "structure": "One La lies 0.57 Å from a 6-fold site of Al, with 10 O at 2.13 to 3.07 Å. One Ti lies on a 6-fold site of Al, with 6 O at 1.82 to 2.04 Å. Those two atoms are 3.85 Å apart."}}, {"method": "HSE06", "charge": 0, "stable_for_fermi_levels_eV": [4.25, 6.15], "net_spin_μB": 1, "structure": "One La lies 0.56 Å from a 6-fold site of Al, with 9 O at 2.14 to 2.84 Å. One Ti lies on a 6-fold site of Al, with 6 O at 1.95 to 2.06 Å. Those two atoms are 3.16 Å apart. Its largest moments, in μB, are 0.87 on Ti.", "energy_eV": {"HSE06": -7673.789}, "of_which_Kumagai_Oba_correction_eV": 0, "nearest_atoms": ["La -0.01 0.01 -1.58", "Ti 0.01 -0.01 1.58", "O -0.97 -1.42 2.51", "O 1.77 -0.12 2.52", "O 0.82 1.36 0.35", "O -0.77 1.60 2.52", "O 0.79 -1.40 0.32", "O -1.62 0.05 0.32", "O -0.97 -1.88 -1.88", "O -1.15 1.79 -1.88", "O 2.11 0.11 -1.88"], "next_state_found": {"method": "HSE06", "higher_by_eV": {"HSE06": 0.02}, "net_spin_μB": 1, "structure": "One La lies 0.55 Å from a 6-fold site of Al, with 9 O at 2.14 to 2.85 Å. One Ti lies on a 6-fold site of Al, with 6 O at 1.88 to 2.07 Å. Those two atoms are 3.81 Å apart. Its largest moments, in μB, are 0.88 on Ti."}}, {"method": "HSE06", "charge": -1, "stable_for_fermi_levels_eV": [6.15, 8.02], "net_spin_μB": 2, "structure": "One Ti lies on a 6-fold site of Al, with 6 O at 2.01 to 2.16 Å. One La lies 0.44 Å from a 6-fold site of Al, with 9 O at 2.13 to 3.02 Å. Those two atoms are 2.84 Å apart. Its largest moments, in μB, are 1.57 on Ti.", "energy_eV": {"HSE06": -7667.643}, "of_which_Kumagai_Oba_correction_eV": -0.1, "nearest_atoms": ["Ti -1.15 -0.68 -0.49", "La 1.15 0.68 0.49", "O -0.33 -2.32 -1.31", "O -2.98 -0.48 -1.34", "O -0.22 0.86 -1.46", "O 0.13 -1.10 1.07", "O -1.91 0.66 0.97", "O 0.27 2.61 0.92", "O -2.01 -2.03 0.97", "O 3.29 0.61 0.92", "O 2.07 -0.57 -1.38", "O 2.00 2.13 -1.37"], "next_state_found": {"method": "HSE06", "higher_by_eV": {"HSE06": 0.04}, "net_spin_μB": 2, "structure": "One La lies 0.59 Å from a 6-fold site of Al, with 10 O at 2.12 to 3.05 Å. One Ti lies on a 6-fold site of Al, with 6 O at 2.01 to 2.17 Å. Those two atoms are 3.20 Å apart. Its largest moments, in μB, are 1.62 on Ti."}}, {"method": "HSE06", "charge": -2, "stable_for_fermi_levels_eV": [8.02, 8.11], "net_spin_μB": 3, "structure": "One Ti lies on a 6-fold site of Al, with 6 O at 2.07 to 2.20 Å, 1 Al at 2.69 Å and 1 La at 2.69 Å. One La lies 0.39 Å from a 6-fold site of Al, with 8 O at 2.14 to 3.11 Å and 1 Ti at 2.69 Å. Those two atoms are 2.69 Å apart. Its largest moments, in μB, are 2.05 on Ti, 0.28 on La and 0.10 on O.", "energy_eV": {"HSE06": -7659.625}, "of_which_Kumagai_Oba_correction_eV": 0.154, "nearest_atoms": ["Ti -0.01 1.28 -0.43", "La 0.01 -1.28 0.43", "O -1.05 0.43 1.16", "O -1.89 1.44 -1.30", "O 1.09 2.81 -1.31", "O 0.89 -0.28 -1.49", "O 1.59 1.33 1.05", "O -0.74 2.75 1.02", "O 2.13 -1.56 0.95", "O -1.11 -3.15 0.94", "O -1.55 -1.57 -1.40", "O 0.86 -2.83 -1.37"], "next_state_found": {"method": "HSE06", "higher_by_eV": {"HSE06": 0.11}, "net_spin_μB": 3, "structure": "One La lies 0.65 Å from a 6-fold site of Al, with 9 O at 2.13 to 2.90 Å. One Ti lies on a 6-fold site of Al, with 6 O at 2.09 to 2.20 Å and 1 Al at 2.63 Å. Those two atoms are 2.96 Å apart. Its largest moments, in μB, are 2.09 on Ti, 0.20 on La and 0.11 on O."}}, {"method": "HSE06", "charge": -3, "stable_for_fermi_levels_eV": null, "net_spin_μB": 2, "structure": "One Ti lies on a 6-fold site of Al, with 6 O at 2.06 to 2.23 Å, 1 Al at 2.61 Å and 1 La at 2.65 Å. One La lies 0.32 Å from a 6-fold site of Al, with 7 O at 2.15 to 3.02 Å and 1 Ti at 2.65 Å. Those two atoms are 2.65 Å apart. Of the host's other atoms, these have drawn apart: Al–O from 1.97 to 2.56 Å and Al–O from 1.97 to 2.61 Å. Its largest moments, in μB, are 1.64 on Ti and 0.11 on La.", "energy_eV": {"HSE06": -7650.851}, "of_which_Kumagai_Oba_correction_eV": 0.655}], "search": {"charges_tried": [-3, -2, -1, 0, 1, 2, 3, 4], "r2SCAN_relaxations_in_the_small_cell": 480, "r2SCAN_relaxations_in_the_main_cell": 58, "HSE06_relaxations": 29}, "host_crystal": {"lattice": "relaxed in r²SCAN", "primitive_cell_Å": ["-4.7587 0.0000 0.0000", "2.3794 -4.1212 0.0000", "-2.3794 1.3737 4.3315"], "atoms_Å": ["Al -4.7587 0.0000 1.9243", "Al 0.0000 -2.7474 2.4072", "Al -2.3794 -1.3737 0.2415", "Al -2.3794 -1.3737 4.0901", "O -3.3008 0.0000 3.2487", "O -1.4579 -2.7474 1.0829", "O -3.1083 -2.8586 3.2487", "O -1.6504 0.1112 1.0829", "O -0.7289 -1.2626 3.2487", "O -4.0298 -1.4849 1.0829"], "static_permittivity_in_r2SCAN_xx_yy_zz": [9.3, 9.3, 11.3], "supercells": {"small": {"atoms": 80, "nearest_image_Å": 9.5}, "main": {"atoms": 190, "nearest_image_Å": 12.7, "matrix": [[-2, -3, -1], [0, 2, -1], [3, 0, -1]], "k_point": [0.23, -0.23, -0.25]}, "large": {"atoms": 380, "nearest_image_Å": 16.1}}}, "notes_on_the_results": {"notes_with_values_in_HSE06_unless_they_name_another_method": ["La_Al–Ti_Al(+3) has another spin within 0.1 eV, so its spin is undecided."]}, "run_times": ["search of many r²SCAN relaxations, four at a time, in the small cell, 11 runs (80 atoms): 555 to 1,435 s each on 16 vCPUs (AMD EPYC).", "r²SCAN relaxation, in the main cell, 60 runs: 32 to 248 s each on 8 vCPUs (AMD EPYC, Intel Xeon).", "HSE06 band edges, in the primitive cell (10 atoms): 9 s on 32 vCPUs (AMD EPYC).", "r²SCAN band edges, in the primitive cell, 2 runs (10 atoms): 8 to 29 s each on 32 vCPUs (AMD EPYC).", "HSE06 relaxation, in the main cell, 30 runs: 5 to 21 s each on one H100.", "r²SCAN relaxation, in the large cell: 32 s on 32 vCPUs (AMD EPYC).", "r²SCAN relaxation, in the large cell, 6 runs: 6 to 11 s each on one H100.", "PBE0 relaxation, in the main cell, 7 runs: 5 to 12 s each on one H100.", "PBE0 band edges, in the primitive cell (10 atoms): 10 s on 32 vCPUs (AMD EPYC)."]}